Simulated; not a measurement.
{"series": "CHCHCCCHCHCC*, on the clean faces of conductors", "what_changes": "the face", "about": "These values are gathered from the members' own records, and the series may have further members that aren't given here. A pair of members is compared in the methods that have both. The methods disagree on it if two put it in opposite orders, each by more than any stated margin, and it's otherwise too close to tell if one is within that margin. Signs are counted likewise. A percentage is null where the mean size is within the margin. Agreement between methods doesn't show that they're right.", "quantities": [{"quantity": "the energy of 8 CH4(g) → CHCHCCCHCHCC* + 14 H2(g), in eV", "methods_and_checks": ["Plane-wave PAW DFT. rev-vdW-DF2 made the structures and vibrations, from starts that learned potentials proposed, and r²SCAN+rVV10, optB88-vdW and RPBE are single points on those structures. optB88-vdW is close kin to rev-vdW-DF2, so their agreement shows little, and RPBE has no dispersion, so it binds large fragments too weakly. A star marks what is adsorbed. Each fragment is alone in its cell on a clean face, where a film that grows is crowded and rough. Energies are electronic, with no zero-point energy unless they say so. Against 9 binding energies of H, O and small molecules on Ru, Rh and Ir, derived from measurements, the mean absolute error was 0.33 eV (29% of the mean size) in rev-vdW-DF2, 0.49 (43%) in r²SCAN+rVV10, 0.33 (29%) in optB88-vdW and 0.29 (25%) in RPBE. In rev-vdW-DF2, all of them were too strong. RPBE's error is mostly that of NH₃ and two alkanes, which it binds too weakly or not at all. In rev-vdW-DF2, 7 differences between them of over 0.2 eV (0.61 on average) were 25% off, and 100% had the right sign. So rev-vdW-DF2 missed our pass mark (0.2 eV and 25%, with differences under 50% off and 85% right in sign). Trends between faces are barely tested. No measured case had a halogen, a precursor or a large ligand, or was on Mo or a compound."], "members": [{"member": "IrAl(110)", "rev-vdW-DF2": 10.15, "r²SCAN+rVV10": 11.11, "optB88-vdW": 10.27, "RPBE": 12.57}, {"member": "Rh(100)", "rev-vdW-DF2": 7.54, "r²SCAN+rVV10": 8.35, "optB88-vdW": 7.75, "RPBE": 10.33}], "agreement": {"margin": 0.05, "all methods but RPBE": {"on_each_member's_sign": {"agree": 2, "disagree": 0}, "on_each_pair's_order": {"agree": 1, "disagree": 0}}, "all methods": {"on_each_member's_sign": {"agree": 2, "disagree": 0}, "on_each_pair's_order": {"agree": 1, "disagree": 0}}, "r²SCAN+rVV10 against rev-vdW-DF2": {"on_each_member's_sign": {"agree": 2, "disagree": 0}, "on_each_pair's_order": {"agree": 1, "disagree": 0}, "mean_difference": 0.885, "mean_absolute_difference_as_percent_of_the_mean_size": 10.0, "mean_absolute_difference_in_changes_between_members_as_percent_of_their_mean_size": 5.7}, "optB88-vdW against rev-vdW-DF2": {"on_each_member's_sign": {"agree": 2, "disagree": 0}, "on_each_pair's_order": {"agree": 1, "disagree": 0}, "mean_difference": 0.165, "mean_absolute_difference_as_percent_of_the_mean_size": 1.9, "mean_absolute_difference_in_changes_between_members_as_percent_of_their_mean_size": 3.4}, "RPBE against rev-vdW-DF2": {"on_each_member's_sign": {"agree": 2, "disagree": 0}, "on_each_pair's_order": {"agree": 1, "disagree": 0}, "mean_difference": 2.6, "mean_absolute_difference_as_percent_of_the_mean_size": 29.5, "mean_absolute_difference_in_changes_between_members_as_percent_of_their_mean_size": 14.2}}}]}